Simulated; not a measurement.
{"property": "capture of carriers at a defect's level", "host": "monoclinic ZrO₂", "formula": "ZrO2", "space_group": "P2_1/c", "defect": "Ca on a site of Zr", "symbol": "Ca_Zr", "level": "(-1/-2)", "series": ["Capture at the levels of Ca_Zr in monoclinic ZrO₂", "Capture at the (-1/-2) level of Ca_Zr in monoclinic ZrO₂, alone and with a neighbouring defect", "Capture at the (-1/-2) level of defects on a site of Zr in monoclinic ZrO₂", "Capture at the (-1/-2) level of Ca on a cation's site, in several hosts"], "method": "Every value is calculated by DFT, and not measured, in our plane-wave PAW DFT code. Each is under its method's name: the screened hybrid HSE06; DD-r²SCAN, which is r²SCAN with a share of 1/ε∞ = 0.206 of unscreened exact exchange; the middle-range hybrid HISS; or plain r²SCAN, whose gap is too narrow. The cell has 144 sites, on r²SCAN's lattice, with one mean-value k-point and smooth cutoffs centred on 510 eV (HSE06 and HISS) and 540 eV (DD-r²SCAN and r²SCAN). Each charge's start came from a search of many sites, shapes and spins in r²SCAN and HSE06, on an earlier build. HSE06 relaxed those starts. To find two states that a downhill path joins, one charge's structure is then given the other charge and relaxed. Each method relaxed both states at those spins, and followed each along the line through the minima, with closed shells kept unpolarised. Lower electronic states were searched for at both minima's structures, and not at the other points. The points take a looser SCF tolerance than the default, which moved a test's energy by under 0.2 meV. Where the carrier leaves its orbital on the defect, the difference of the two curves is extended as a straight line. Levels have Kumagai and Oba's correction (Phys. Rev. B 89, 195205), and count from that method's own band edges. The ions beyond the cell are added, as a second vibration that a point charge displaces, to the relaxation energies, Huang–Rhys factors, light, barriers and cross-sections. Cross-sections follow Alkauskas, Yan and Van de Walle (Phys. Rev. B 90, 075202), on each method's anharmonic curves. All take HSE06's electron–phonon coupling with the bands within 26 meV of the edge, uncorrected for the cell's charge, and a point charge's Sommerfeld factor at HSE06's harmonic mean mass. That analysis is by our own code. There is no spin–orbit coupling, dispersion term, vibrational entropy or narrowing of the gap by vibrations.", "lab_check": {"result": "This kind missed most of the marks that were set before it was compared with measurements. Only its levels passed. The figures are HSE06's, mostly for Si, Ge and GaN, and no gate oxide or silicon nitride was checked.", "levels": "Passed in HSE06 and DD-r²SCAN, and missed in the other two. 55 of 57 were found, and missed by 0.13 eV on average (10% of the gap), and by up to 0.67. DD-r²SCAN's missed by 0.13, HISS's by 0.18 and r²SCAN's by 0.28. Differences within a host missed by 0.14 eV, which is 90% of their mean size, though those over 0.2 eV had the right sign in 93% of pairs. The only three in oxides (Ga₂O₃ and ZnO) were all about 0.4 eV too shallow (34 to 71% of their depth). HSE06's gaps of GaN and AlN are 8% too narrow, and the other hybrids' 5 to 16% too wide. Oxides' gaps may be further off.", "relaxation_energies": "Missed. 20 were too large by 0.17 eV on average (53% of the measured mean), as an offset and not a factor, and the other hybrids' were larger still. In GaN about 0.07 eV of that comes from how the measured ones are defined. Changes within a host were good to 28%, and those over 0.1 eV had the right sign in 96% of pairs. Ten phonon energies were 37% too low, largely as they leave out the ions beyond the cell.", "light": "Missed. All 16 energies were too low, by 0.45 eV on average (17%; DD-r²SCAN's missed by 12% and HISS's by 11%) and by up to 1.3 in ZnO, though changes over 0.2 eV within a host all had the right sign. Ten widths in GaN were within 11% on average, but their order was unreliable.", "cross_sections": "Missed badly. 30 of 44 got a value. The 16 that release under three times their relaxation energy were off by a median factor of 10, and by up to 10⁵. The other 14 were off by a median factor of about 6,000, and by up to 10¹⁰ or more, nearly all too low, as were all 7 at attractive centres.", "barriers": "Missed. The cross-sections' own had a value for only 11, which missed by 0.02 eV on average, or as much as their size. Of the 16 classical barriers on the curves, 8 were under 0.1 eV, and the rest were 0.12 to 2.3 eV. So a high barrier or a small cross-section here doesn't show that the real capture is slow."}, "known_error": "A random sample, of 69 levels of 25 defects, was repeated in HSE06 in a cell about twice as large, at one k-point. In gaps over 2 eV the levels moved by 0.3% of the gap on average, the relaxation energies by 1.5% of their mean and the barriers by 5% of theirs. In narrower gaps those were 1.3%, 7% and 27%, the last mostly in a few cases. Cross-sections typically moved under twofold, but at worst by over 10⁵ (in Ge). By the later, fuller set of those repeats, about one in nine distances between the minima, and one in seven Huang–Rhys factors, moved by 10% or more. Searching 26 crossings in all coordinates changed their barriers by about 20% of their mean, and lowered 5 by over 0.1 eV. In a small cell, VASP's HSE06 repeated 172 sums of the two relaxation energies to 0.3% of their mean in the wider gaps, and to 0.5% in the narrower. In one more it ended in another electronic state, and was 55% higher. A barrier that rests on an extended curve is rough. Searching 61 defects again, with three times the random moves, found a lower state at 7 of their 183 stable charges (4%).", "definitions": "Q is the mass-weighted distance along the straight line from the higher charge's minimum (x = 0) to the lower's (x = 1). A charge's relaxation energy is its energy at the other's structure above its own minimum. Its phonon energy is from the cell's curvature along Q about that minimum, and its Huang–Rhys factor counts the phonons in its relaxation. A barrier on the curves is the least classical energy at which the two states meet, with the carrier at its band's edge. Tunnelling or a crossing off the line can make a real activation energy far lower, and a repulsive centre's field adds to it. Marcus's is (released − λ)²/4λ, for the mean relaxation energy λ, where the two are within twofold. A capture is inverted if it releases more than the final charge's relaxation energy. Light's energies are vertical ones, between the level and that band's edge. They're given where they lie in the gap and both charges keep the carrier on the defect, and don't show that it glows. A width is at half height, for a Gaussian. It takes one vibration along the line for all those in the cell, and so is narrower than they would give wherever soft and stiff ones both take part. A cross-section is for direct capture by many phonons alone, into one final structure, and is the coefficient over √(3kT/m), with the density-of-states mass. It leaves out capture through excited or hydrogen-like states, other vibrations, Auger capture and light, so a real one can be far larger. The carrier is taken to be in its band, though many oxides trap holes by themselves. A host's atom between the sites, with an empty site beside it, has sometimes just swung aside by about 1 Å, with its bonds whole. A small v is a vacancy.", "notes_with_values_in_HSE06_unless_they_name_another_method": ["In this host HSE06 traps a hole with no defect, about 0.18 eV from its band's edge. So a defect binds one only by as much as its level is deeper than that.", "Some of these results are doubtful; see the notes after them."], "band_gap_eV": {"HSE06": 5.29, "DD-r²SCAN": 6.01, "HISS": 6.14, "r²SCAN": 4.15}, "level_above_valence_band_eV": {"HSE06": 0.88, "DD-r²SCAN": 1.31, "HISS": 1.45, "r²SCAN": 0.24}, "distance_between_the_minima_u½Å": {"HSE06": 2.46, "DD-r²SCAN": 2.5, "HISS": 2.54, "r²SCAN": 1.92}, "longest_move_of_an_atom_Å": {"HSE06": 0.17, "DD-r²SCAN": 0.18, "HISS": 0.18, "r²SCAN": 0.14}, "part_of_each_relaxation_energy_from_ions_beyond_the_cell_eV": 0.27, "states": [{"charge": -1, "net_spin_μB": 1, "structure_in_HSE06": "One Ca lies on a 7-fold site of Zr, with 7 O at 2.21 to 2.42 Å.", "relaxation_is_a_rough_one_from_an_extended_curve_in": "HSE06, DD-r²SCAN, HISS and r²SCAN", "relaxation_energy_eV": {"HSE06": 1.18, "DD-r²SCAN": 1.22, "HISS": 1.45, "r²SCAN": 0.67}, "phonon_energy_meV": {"HSE06": 36, "DD-r²SCAN": 37, "HISS": 39, "r²SCAN": 24}, "Huang_Rhys_factor": {"HSE06": 28.0, "DD-r²SCAN": 29.0, "HISS": 33.0, "r²SCAN": 20.0}}, {"charge": -2, "net_spin_μB": 0, "structure_in_HSE06": "One Ca lies on a 7-fold site of Zr, with 7 O at 2.21 to 2.42 Å.", "relaxation_energy_eV": {"HSE06": 1.34, "DD-r²SCAN": 1.4, "HISS": 1.5, "r²SCAN": 0.92}, "phonon_energy_meV": {"HSE06": 41, "DD-r²SCAN": 41, "HISS": 42, "r²SCAN": 40}, "Huang_Rhys_factor": {"HSE06": 30.0, "DD-r²SCAN": 31.0, "HISS": 32.0, "r²SCAN": 19.0}}], "electron_capture": {"reaction": "Ca_Zr(-1) + e⁻ → Ca_Zr(-2)", "centre": "repulsive", "energy_released_eV": {"HSE06": 4.41, "DD-r²SCAN": 4.7, "HISS": 4.69, "r²SCAN": 3.91}, "Marcus's_barrier_eV": {"HSE06": 1.97, "DD-r²SCAN": 2.19, "HISS": 1.74, "r²SCAN": "over 2.5"}, "emitted_light_eV": {"HSE06": 3.07, "DD-r²SCAN": 3.3, "HISS": 3.18, "r²SCAN": 3.0}, "its_width_at_0_K_eV": {"HSE06": 0.59, "DD-r²SCAN": 0.6, "HISS": 0.62, "r²SCAN": 0.58}, "doubts_on_the_cross_section": "In HSE06 the capture releases over three times its relaxation energy, where one vibration gives far too little, and other routes usually take over. The coupling along the line is very weak, as it is where symmetry forbids it, so other vibrations, or a band just past the edge, may carry the capture.", "direct_multiphonon_cross_section_at_300_K_cm²": {"HSE06": "under 1e-24", "DD-r²SCAN": "under 1e-24", "HISS": "under 1e-24", "r²SCAN": "under 1e-24"}, "in_HSE06": {"coupling_eV_per_u½Å": 0.0003, "coupling_taken_at": "Ca_Zr(-1)", "Sommerfeld_factor_at_300_K": 0.012}}, "hole_capture": {"reaction": "Ca_Zr(-2) + h⁺ → Ca_Zr(-1)", "centre": "attractive", "energy_released_eV": {"HSE06": 0.88, "DD-r²SCAN": 1.31, "HISS": 1.45, "r²SCAN": 0.24}, "barrier_rests_on_an_extended_curve_in": "HSE06, DD-r²SCAN, HISS and r²SCAN", "barrier_on_the_curves_eV": {"HSE06": 0.02, "DD-r²SCAN": 0.0, "HISS": 0.0, "r²SCAN": 0.07}, "Marcus's_barrier_eV": {"HSE06": 0.03, "DD-r²SCAN": 0.0, "HISS": 0.0, "r²SCAN": 0.1}, "absorbed_light_that_frees_the_carrier_eV": {"HSE06": 2.22, "DD-r²SCAN": 2.71, "HISS": 2.95, "r²SCAN": 1.16}, "doubts_on_the_cross_section": "A value over 1.3e-14 cm² passes what s-wave scattering allows at 300 K, so it only shows that the capture is very fast.", "direct_multiphonon_cross_section_at_300_K_cm²": {"HSE06": 1.3e-12, "DD-r²SCAN": 2.9e-12, "HISS": 2.7e-12, "r²SCAN": 1.5e-13}, "its_range_among_the_hybrids_in_decades": 0.3, "in_HSE06": {"coupling_eV_per_u½Å": 0.069, "coupling_taken_at": "Ca_Zr(-1)", "Sommerfeld_factor_at_300_K": 26.0, "coefficient_at_300_K_cm³_per_s": 8.4e-06, "cross_section_cm²": {"150 K": 2.6e-12, "450 K": 8.6e-13}, "its_activation_energy_near_300_K_eV": -0.03}}, "agreement_between_methods": {"the_level_lies": {"in the gap's lower half": "HSE06, DD-r²SCAN, HISS and r²SCAN"}, "the_lower_barrier_on_the_curves_is": {"the hole's": "HSE06, DD-r²SCAN, HISS and r²SCAN"}, "the_electron's_capture_is": {"inverted": "HSE06, DD-r²SCAN, HISS and r²SCAN"}, "the_hole's_capture_is": {"not inverted": "HSE06, HISS and r²SCAN", "inverted": "DD-r²SCAN"}, "range_of_λ_among_the_hybrids_as_percent_of_its_mean": 16}, "atoms_in_HSE06": {"orbital_that_takes_the_carrier": "By Löwdin's projections at x = 0.5 and one k-point, which can make like atoms differ, it has 64% on O3 (mostly p), 7% on O9 (mostly p) and 6% on O8 (mostly p), and 5% on the half of the atoms that is furthest from the defect.", "bonds_and_near_distances_that_change_most_Å_from_-1_to_-2": ["Zr1–O3 2.218 → 2.052", "O3–Zr2 2.124 → 1.961", "O11–Zr2 2.186 → 2.307", "Zr2–O12 2.081 → 2.190", "Zr1–O10 2.102 → 2.186", "Zr3–O8 2.222 → 2.149"], "columns": "atom | place at x = 0, in Å from the defect's middle | move to x = 1, in Å | moments at x = 0 and 1, in μB | Bader charges likewise", "nearest_atoms": ["Ca1 | 0.00 0.00 0.00 | 0.05 -0.06 -0.03 | 0.01 0.00 | 1.59 1.59", "O1 | 1.93 1.02 0.32 | -0.01 0.04 0.03 | 0.01 0.00 | -1.32 -1.33", "O2 | -0.72 1.49 -1.54 | 0.02 -0.01 0.00 | 0.00 0.00 | -1.38 -1.38", "O3 | 1.34 -1.67 -0.79 | -0.06 -0.08 -0.02 | 0.80 0.00 | -0.82 -1.32", "O4 | -1.17 1.55 1.25 | 0.01 -0.01 -0.01 | 0.00 0.00 | -1.38 -1.38", "O5 | 0.88 -0.86 1.97 | -0.01 0.03 0.04 | 0.01 0.00 | -1.32 -1.33", "O6 | -1.63 -1.30 1.05 | 0.00 -0.01 0.00 | 0.00 0.00 | -1.39 -1.39", "O7 | -1.11 -1.24 -1.76 | -0.05 0.01 0.00 | 0.00 0.00 | -1.39 -1.39", "Zr1 | 0.45 -2.33 -2.71 | 0.05 0.05 0.08 | 0.00 0.00 | 2.72 2.72", "O8 | 1.68 -0.80 -3.31 | 0.02 0.01 -0.08 | 0.05 0.00 | -1.32 -1.35", "Zr2 | 3.11 -2.80 -0.45 | -0.16 0.07 -0.03 | 0.00 0.00 | 2.71 2.70", "O9 | 1.76 -4.15 0.28 | 0.04 -0.13 -0.02 | 0.05 0.00 | -1.32 -1.35", "Zr3 | 0.92 -0.11 -5.28 | 0.01 -0.01 0.00 | 0.00 0.00 | 2.73 2.72", "O10 | -0.19 -3.80 -4.07 | 0.01 0.01 0.01 | 0.00 0.00 | -1.39 -1.40", "O11 | 4.13 -3.81 1.20 | -0.02 0.02 0.01 | 0.00 0.00 | -1.39 -1.40", "O12 | 4.58 -3.89 -1.44 | -0.03 0.02 -0.01 | 0.00 0.00 | -1.39 -1.40"]}, "curves_in_HSE06": {"columns": "x | Q in u½Å | the cell's energy in eV above its own minimum, of Ca_Zr(-1) | of Ca_Zr(-2). Brackets mark a point that the curve leaves out, as one charge's electrons are changing their state there or before it, and a dash one that wasn't obtained.", "points": ["-1.65 | -4.04 | 2.599 | 6.668", "-1.21 | -2.97 | 1.399 | 4.766", "-0.79 | -1.94 | 0.601 | 3.228", "-0.39 | -0.96 | 0.146 | 2.006", "0.00 | 0.00 | 0.000 | 1.072", "0.25 | 0.61 | 0.058 | 0.617", "0.50 | 1.23 | 0.222 | 0.281", "0.75 | 1.84 | (0.449) | 0.072", "1.00 | 2.46 | (0.579) | 0.000", "1.35 | 3.32 | (0.745) | 0.151", "1.69 | 4.16 | (1.192) | 0.616", "2.03 | 4.98 | (1.970) | 1.417", "2.37 | 5.82 | (3.147) | 2.620"]}, "host_crystal": {"primitive_cell_Å": ["5.1534 0.0000 -0.0098", "0.0000 5.2249 0.0000", "-0.8617 0.0000 5.2606"], "supercell_matrix": [[-1, -2, -1], [1, -2, 1], [-2, 1, 1]], "nearest_image_Å": 12.5, "means_over_directions_in_r²SCAN": {"optical_permittivity": 4.86, "static_permittivity": 20.1, "mean_longitudinal_optical_phonon_meV": 87}, "masses_of_one_band_and_valley_in_HSE06": {"electron": {"density_of_states": 3.1, "harmonic_mean": 1.4}, "hole": {"density_of_states": 3.3, "harmonic_mean": 2.6}}}, "notes_on_the_results": {"notes_with_values_in_HSE06_unless_they_name_another_method": ["Ca_Zr(-1) is never the lowest charge (a negative U), by at least 0.41 eV: 0 and -2 are equal at 1.29 eV from the valence band's edge.", "In HSE06 the curves leave out one or more points at or between the minima, from where the energy or slope breaks from their trend, so barriers beyond that are less sure."]}, "run_times": ["HSE06 relaxation and search for lower electronic states in our DFT code, 2 runs (144 atoms): 20 to 27 s each on one H200.", "HSE06 relaxation and search for lower electronic states in our DFT code (144 atoms): 22 s on one H100.", "HSE06 in our DFT code: both charges' relaxations, the points of both curves, and the searches for lower electronic states (144 atoms): 163 s on one H200.", "HSE06 relaxation of the perfect supercell, and band edges in the primitive cell, in our DFT code (144 atoms): 16 s on one H200.", "HSE06 electron–phonon couplings with the band edges in our DFT code (144 atoms): 128 s on one H200.", "DD-r²SCAN in our DFT code: both charges' relaxations, the points of both curves, and the searches for lower electronic states (144 atoms): 208 s on one H200.", "DD-r²SCAN relaxation of the perfect supercell, and band edges in the primitive cell, in our DFT code (144 atoms): 24 s on one H200.", "HISS in our DFT code: both charges' relaxations, the points of both curves, and the searches for lower electronic states (144 atoms): 226 s on one H200.", "HISS relaxation of the perfect supercell, and band edges in the primitive cell, in our DFT code (144 atoms): 33 s on one H200.", "r²SCAN in our DFT code: both charges' relaxations, the points of both curves, and the searches for lower electronic states (144 atoms): 770 s on 32 vCPUs (Intel Xeon).", "r²SCAN relaxation of the perfect supercell, and band edges in the primitive cell, in our DFT code (144 atoms): 12 s on 32 vCPUs (AMD EPYC)."]}